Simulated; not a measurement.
{"formula": "Sc4CuGaAl2", "space_group": "R-3m", "property": "Bader charges", "method": {"name": "r²SCAN, with Bader's analysis of the density", "program": "our DFT code", "known_error": "In our tests on over 100 crystals, our DFT code's and VASP's mean charges of an element differed by 0.01 e in the median, and by about 0.3 e at most, in perchlorates, where our DFT code's match a calculation with all the electrons."}, "notes": ["A Bader charge is not an oxidation state: in a salt it's usually smaller, and in an alloy it also counts how the atoms share the space.", "Our own script averages the atoms' charges, and gives any maximum of the density on a bond between two like atoms of a non-metal or metalloid to those atoms.", "Electrons between the atoms, as in an electride, count as an atom's unless the density has a maximum there."], "values": {"mean_charges_e": {"Sc": 1.38, "Cu": -1.31, "Ga": -1.48, "Al": -1.37}, "mean_basin_volumes_Å3": {"Sc": 12.3, "Cu": 22.2, "Ga": 25.9, "Al": 26.1}}, "structure": {"cell": {"a": 4.723, "c": 23.199}, "sites": [["Sc", "6c", 0, 0, 0.1233], ["Sc", "6c", 0, 0, 0.3735], ["Cu", "3a", 0, 0, 0], ["Ga", "3b", 0, 0, 0.5], ["Al", "6c", 0, 0, 0.2511]], "relaxed_in": "r²SCAN", "starting_structure": "a calculated one from the Alexandria database"}, "ground_state": {"method": "r²SCAN", "program": "our DFT code", "energy_above_hull_meV_per_atom": 73, "magnetic_order": "none"}, "run_times": {"this_property": ["Our DFT code, r²SCAN single point with Bader charges (8 atoms, 784 k-points): 17 s on 4 vCPUs (AMD EPYC)."]}}